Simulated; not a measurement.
{"series": "Guests put into the same voids of amorphous Zr₄₁Si₁₁N₄₈, in which only the guest changes", "guest": "K", "host": "amorphous Zr₄₁Si₁₁N₄₈", "what": "One extra K atom, put in turn into each cell's roomiest void and the roomiest that lies 4.5 Å or more from that, and the lowest way that was found out of the place in which it comes to rest. That can be the site of a host atom, which it has pushed away. These are single hops, often uphill or with neighbours moving too, and not a path across the film.", "method": "Plane-wave PAW DFT in our DFT code, in neutral cells at the host's own lattice, with a Gaussian smearing of 0.1 eV and no vibrational terms. r²SCAN relaxed the atoms to about 0.025 eV/Å, and ran climbing-image elastic bands to 0.06, at the one k-point (¼, ¼, ¼) and without the program's default test that a top has only one unstable direction. Its energies are single points with a search for lower electronic states, on a shifted 2×2×2 mesh, with a smooth cutoff centred on 510 eV, and are extrapolated to no smearing. PBEsol and RPBE have the same structures, scaled to the host's volume in that functional, with no relaxation or search of their own, so a very low barrier can come out negative. They start from r²SCAN's state, or for a foreign guest from V to Ni afresh, with a moment on it.", "search": "The learned potential PET-MAD-S 1.6 let the guest fall, up to six times, to any lower state that it found within 2 Å or behind a barrier under 0.3 eV. It then pulled it in up to 16 directions until it rested in a well 2 Å or more away, and relaxed up to six of those paths. r²SCAN ran up to four of the lowest. From r²SCAN's start, another learned potential then made bands to up to 32 points around the guest, and r²SCAN ran up to three of the lowest. Where r²SCAN met a lower start, both searches proposed again from there, for up to six rounds in all. r²SCAN's lowest band from the last start that moves the guest 1.8 Å or more is given, with any that ends in a well preferred. In 1 of the voids a like guest's result pointed to a much lower path or site, so its path, or its whole structure with this guest in its place, was tried too, with more rounds from any lower start. ", "definitions": "The solution energy is the cell's with the guest, less the host's and that of an atom of the guest's element. Where the host relaxed to a lower state once the guest was taken out, that state is the reference (host_settled_by_eV). The barrier is the path's top over its start, and the top over the element is the sum of those two. Any settling of the glass along the path counts in its top and end. Where the guest's resting place includes the chief moves of a still lower state, which the same cell reached once a guest was taken out in another run, that one is the reference (host_settled_in_another_run_by_eV). An element's reference is its crystal, relaxed in each functional: body-centred cubic K. A rate is (kT/h) exp(−barrier/kT), with that prefactor assumed, for a guest that is already at the start. It ignores the hop back, and so is no rate of diffusion. Neighbours lie within 0.45 Å of the sum of the two covalent radii. Charges and volumes are Bader's, and are null where the program warned of unstable basins at or beside the guest, and for Be, whose charges proved erratic. Moments are Hirshfeld's, and in a host that is otherwise no magnet a small one on the cell alone may be an artefact. atoms_near lists those within 3.6 Å of the guest, by their x, y and z from it in Å. band is at the one k-point, and gives each image's distance of the guest from its start in Å, and its energy in eV. Of the other bands, an unfinished one was usually stopped as too high, so its top is no saddle, and one to no well ends under 0.05 eV below its top. band's_warnings are the program's own codes. estimated_change_at_a_relaxed_volume_eV comes from the pressures and the bulk modulus, and isn't included in any value.", "lab_check": "This missed its check. It rests on three loose measurements of Cu's activation energy, with a mark of 25% on average. The last probably includes the energy of solution, and our mean top over the element is 58% under it. We found no value that we could use for amorphous Ta–N, Ta–Si–N, Ti–Si–N, W–N or a carbide. In 32 scored cases in metallic glasses the same barrier was on average 53% off, and too low in all. So these single hops' barriers and rates shouldn't be taken for those of long-range diffusion. No solution energy was checked.", "known_errors": "Sites differ, so in nitrides and carbides a case's mean solution energy has a standard error of about 0.24 eV (34% of its typical size), and its mean barrier one of 0.23 eV (18%). In other hosts those are 0.16 eV (26%) and 0.18 eV (16%). A missed path leaves a barrier too high, and a missed site leaves a solution energy too high and usually its barrier too low. A settling of the glass that no run exposed counts as binding, and leaves a solution energy too low. The later rounds of the search lowered the first round's top by over 0.1 eV in 161 of 791 voids. In 5% of hops the motion across the top is chiefly the host's, so the barrier of the guest's own step may differ. In 15 cases, a search twice as hard from another seed moved 90 solution energies by a mean of 0.24 eV (31% of their mean size): 22 down and 14 up by over 0.1 eV, and at worst by 2.0. It moved 88 barriers by a mean of 0.29 eV (22% of their mean size): 22 down and 24 up by over 0.1 eV, and at worst by 2.5. It moved those 15 cases' mean barriers by a mean of 0.16 eV (12% of their mean size). Going from the one k-point to the mesh moved 1309 barriers of voids and vacancies by a mean of 0.05 eV (5% of their mean size), and a 3×3×3 mesh then moved 16 voids' barriers by a mean of 0.02 eV (1% of their mean size). VASP's r²SCAN, on the same structures, differed from 23 barriers by a mean of 0.005 eV (0.5% of their mean size). The test of a top's order left 13 voids' barriers unchanged, 12 of them in metallic glasses. Three more, in trial cells of nitrides, gave no comparison, as the repeat found a lower start. No larger cell was tried.", "the_host": {"cells": "3 periodic cells with no surface, chosen from four or five for a low energy and no strong Bragg peak, though so small a cell can be partly ordered or demixed. Learned potentials quenched them from the melt (NEP89, under 1 GPa, at about 100 and 500 K/ps; PET-MAD-S 1.6 at about 200 K/ps), with springs to keep hot anions from pairing. The learned PET-MAD-S 1.6 annealed each briefly and kept whichever of 430 or more local disturbances, swaps of unlike atoms among them, lowered it, and r²SCAN relaxed it to about zero stress. Such a glass can still settle further, and a deposited film can be more porous, less pure or crystalline.", "atoms_in_a_cell": {"N": 54, "Si": 12, "Zr": 46}, "in_r²SCAN_without_spin": {"density_g_cm3": 5.44, "one_cell's_rough_bulk_modulus_GPa": 140, "states_at_the_Fermi_level_per_eV_and_atom": 0.15}}, "over_the_voids": {"solution_energy_eV": {"count": 6, "mean": {"r²SCAN": 0.82, "PBEsol": 0.62, "RPBE": 1.24}, "r²SCAN's_range": [0.18, 1.78], "r²SCAN's_standard_error": 0.24, "methods'_agreement_beyond_0.05_eV": {"on_each_member's_sign": {"agree": 5, "disagree": 0, "too_close_to_tell": 1}, "on_each_pair's_order": {"agree": 14, "disagree": 0, "too_close_to_tell": 1}}}, "barrier_eV": {"count": 6, "mean": {"r²SCAN": 2.17, "PBEsol": 2.09, "RPBE": 1.9}, "r²SCAN's_range": [1.26, 3.94], "r²SCAN's_standard_error": 0.41, "methods'_agreement_beyond_0.05_eV": {"on_each_member's_sign": {"agree": 6, "disagree": 0}, "on_each_pair's_order": {"agree": 14, "disagree": 1}}}, "top_over_the_element_eV": {"count": 6, "mean": {"r²SCAN": 2.99, "PBEsol": 2.71, "RPBE": 3.14}, "r²SCAN's_range": [1.94, 4.12], "r²SCAN's_standard_error": 0.33, "methods'_agreement_beyond_0.05_eV": {"on_each_member's_sign": {"agree": 6, "disagree": 0}, "on_each_pair's_order": {"agree": 14, "disagree": 1}}}}, "voids": [{"cell": 1, "solution_energy_eV": {"r²SCAN": 1.03, "PBEsol": 0.77, "RPBE": 1.53}, "barrier_eV": {"r²SCAN": 2.59, "PBEsol": 2.51, "RPBE": 2.43}, "top_over_the_element_eV": {"r²SCAN": 3.62, "PBEsol": 3.27, "RPBE": 3.96}, "end_over_start_eV": {"r²SCAN": 2.45, "PBEsol": 2.33, "RPBE": 2.3}, "log10_of_the_hop's_rate_per_s": {"100 °C": {"r²SCAN": -22.1, "PBEsol": -20.9, "RPBE": -19.9, "spread": 2.2}, "400 °C": {"r²SCAN": -6.3, "PBEsol": -5.6, "RPBE": -5.0, "spread": 1.3}}, "in_r²SCAN": {"start's_distance_from_the_void_Å": 0.8, "at_the_start": {"neighbours": {"N": {"count": 6, "shortest_Å": 2.57, "mean_Å": 2.79}, "Si": {"count": 2, "shortest_Å": 3.43, "mean_Å": 3.47}, "Zr": {"count": 10, "shortest_Å": 2.74, "mean_Å": 3.43}}, "charge_e": 0.69, "volume_Å³": 15.3, "moment_μB": 0.0, "atoms_near": "N -2.36 0.40 0.93; N 0.74 -2.51 -0.75; Zr 2.09 -0.97 -1.48; N -1.34 2.30 -0.82; N 2.74 -0.38 0.47; Zr -1.13 2.14 1.43; N 1.06 2.54 0.96; N -0.18 -2.21 1.96; Zr -2.86 0.71 -1.17; Zr 1.86 -2.25 1.57; Zr -2.02 -1.14 2.45; Si 0.42 0.14 -3.40; N -2.50 -1.21 -2.04; Zr 2.90 1.90 -0.03; Si 1.58 1.99 -2.42; Zr -0.69 -2.44 -2.51"}, "host_atoms_displaced_over_1_Å_at_the_start": {}, "rise_in_the_cell's_pressure_on_insertion_GPa": 0.83, "estimated_change_at_a_relaxed_volume_eV": {"solution_energy": -0.02, "barrier": -0.02}, "at_the_top": {"neighbours": {"N": {"count": 6, "shortest_Å": 2.7, "mean_Å": 2.75}, "Si": {"count": 3, "shortest_Å": 2.81, "mean_Å": 3.01}, "Zr": {"count": 7, "shortest_Å": 2.85, "mean_Å": 3.37}}, "charge_e": 0.68, "volume_Å³": 15.2, "moment_μB": 0.0, "atoms_near": "N 1.82 -0.66 -1.88; N 0.06 -0.05 2.71; N -1.11 -2.47 -0.32; N 2.47 1.19 0.19; N 0.30 2.41 -1.34; Si -1.69 0.02 2.24; N 2.26 -1.54 0.70; Si 2.76 -0.44 -0.50; Zr -1.89 1.89 -1.00; Zr 0.97 -2.57 -0.89; Zr 1.27 3.05 0.51; N -3.11 0.17 -1.26; Si -1.72 2.33 1.73; Zr -3.02 -1.51 0.06; Zr 2.23 0.15 2.57; Zr 2.07 1.59 -2.47"}, "moving_most_across_the_top": "Zr, 3.3 Å from the guest", "at_the_end": {"neighbours": {"N": {"count": 6, "shortest_Å": 2.68, "mean_Å": 2.75}, "Si": {"count": 3, "shortest_Å": 2.81, "mean_Å": 2.99}, "Zr": {"count": 7, "shortest_Å": 2.83, "mean_Å": 3.41}}, "charge_e": 0.68, "volume_Å³": 15.3, "moment_μB": 0.0}, "jump_Å": 2.6, "neighbours_left_behind": 10, "other_atoms_that_moved_over_1_Å": ["Zr 1.3", "Si 1.0", "N 1.0"], "band": [[0.0, 0.0], [0.5, 0.24], [1.1, 0.88], [1.9, 1.59], [2.2, 1.88], [2.4, 2.02], [2.5, 2.26], [2.5, 2.53], [2.6, 2.41]], "moved_with_spin": false, "rise_in_the_cell's_pressure_from_start_to_top_GPa": 0.23}}, {"cell": 1, "doubts": ["Some of these results are doubtful; see the notes after them."], "solution_energy_eV": {"r²SCAN": 1.78, "PBEsol": 1.52, "RPBE": 1.96}, "barrier_eV": {"r²SCAN": 1.26, "PBEsol": 1.27, "RPBE": 1.16}, "top_over_the_element_eV": {"r²SCAN": 3.04, "PBEsol": 2.79, "RPBE": 3.12}, "end_over_start_eV": {"r²SCAN": 1.24, "PBEsol": 1.13, "RPBE": 1.39}, "log10_of_the_hop's_rate_per_s": {"100 °C": {"r²SCAN": -4.1, "PBEsol": -4.3, "RPBE": -2.8, "spread": 1.5}, "400 °C": {"r²SCAN": 3.7, "PBEsol": 3.6, "RPBE": 4.4, "spread": 0.8}}, "in_r²SCAN": {"start's_distance_from_the_void_Å": 1.7, "at_the_start": {"neighbours": {"N": {"count": 5, "shortest_Å": 2.61, "mean_Å": 2.88}, "Si": {"count": 3, "shortest_Å": 2.88, "mean_Å": 3.19}, "Zr": {"count": 10, "shortest_Å": 3.12, "mean_Å": 3.64}}, "charge_e": 0.71, "volume_Å³": 17.2, "moment_μB": 0.0, "atoms_near": "N 1.11 1.08 2.10; N -1.08 -2.06 -1.34; Si -1.94 -0.75 -2.00; N -2.89 -0.10 -0.65; N 1.46 -2.15 1.48; Zr 2.56 -0.49 1.71; N -1.38 0.68 -2.73; Si 1.56 -0.37 -2.85; N 1.63 2.66 -1.11; Si -1.96 -0.79 2.66; Zr -0.71 2.10 2.59; Zr -2.50 -2.32 0.36; Zr 0.27 2.09 -2.74; Zr 2.14 2.63 0.99"}, "host_atoms_displaced_over_1_Å_at_the_start": {"Zr": 3}, "rise_in_the_cell's_pressure_on_insertion_GPa": 1.98, "estimated_change_at_a_relaxed_volume_eV": {"solution_energy": -0.14, "barrier": -0.05}, "at_the_top": {"neighbours": {"N": {"count": 4, "shortest_Å": 2.53, "mean_Å": 2.82}, "Si": {"count": 3, "shortest_Å": 2.93, "mean_Å": 3.26}, "Zr": {"count": 9, "shortest_Å": 3.15, "mean_Å": 3.65}}, "charge_e": 0.73, "volume_Å³": 17.9, "moment_μB": 0.0, "atoms_near": "N 1.70 0.58 1.79; N -2.57 -0.52 -0.88; N -0.62 -2.36 -1.44; Si -1.55 -1.16 -2.19; N -1.03 0.28 -2.95; Zr 2.85 -0.93 0.97; Si -1.82 -1.38 2.44; Zr -3.18 0.69 0.83; N 1.76 -2.61 1.28; N 2.01 2.42 -1.36; Zr 0.62 1.67 -2.94; Zr 2.52 2.25 0.78; Zr -2.16 -2.76 0.13; Si 1.97 -0.72 -2.81; N 0.59 3.33 1.14"}, "moving_most_across_the_top": "Zr, 3.2 Å from the guest", "at_the_end": {"neighbours": {"N": {"count": 4, "shortest_Å": 2.4, "mean_Å": 2.61}, "Si": {"count": 2, "shortest_Å": 2.96, "mean_Å": 3.05}, "Zr": {"count": 9, "shortest_Å": 2.87, "mean_Å": 3.57}}, "charge_e": 0.7, "volume_Å³": 15.8, "moment_μB": 0.0}, "jump_Å": 2.23, "neighbours_left_behind": 6, "other_atoms_that_moved_over_1_Å": ["Zr 1.8", "N 1.6", "Si 1.6", "Zr 1.3", "N 1.2", "N 1.1", "Zr 1.1", "N 1.1"], "band": [[0.0, 0.0], [0.3, 0.77], [0.6, 1.31], [0.9, 0.84], [1.4, 0.85], [1.7, 0.89], [2.0, 0.5], [1.9, 0.65], [2.0, 1.15], [2.1, 1.29], [2.2, 1.21]], "band's_warnings": ["neb_end_point"], "other_bands'_tops_eV": ["3.76 (unfinished)", "4.20 (unfinished)"], "moved_with_spin": false, "rise_in_the_cell's_pressure_from_start_to_top_GPa": 0.35}, "notes_on_the_results": {"doubts": ["The end lies under 0.05 eV below the top, on the band or in the single points, so the guest may fall straight back."]}}, {"cell": 2, "solution_energy_eV": {"r²SCAN": 0.87, "PBEsol": 0.67, "RPBE": 1.23}, "barrier_eV": {"r²SCAN": 1.36, "PBEsol": 1.18, "RPBE": 1.13}, "top_over_the_element_eV": {"r²SCAN": 2.23, "PBEsol": 1.86, "RPBE": 2.36}, "end_over_start_eV": {"r²SCAN": 0.23, "PBEsol": 0.05, "RPBE": 0.32}, "log10_of_the_hop's_rate_per_s": {"100 °C": {"r²SCAN": -5.5, "PBEsol": -3.1, "RPBE": -2.4, "spread": 3.1}, "400 °C": {"r²SCAN": 3.0, "PBEsol": 4.3, "RPBE": 4.7, "spread": 1.7}}, "in_r²SCAN": {"start's_distance_from_the_void_Å": 0.2, "at_the_start": {"neighbours": {"N": {"count": 5, "shortest_Å": 2.5, "mean_Å": 2.86}, "Si": {"count": 3, "shortest_Å": 2.84, "mean_Å": 3.08}, "Zr": {"count": 11, "shortest_Å": 3.04, "mean_Å": 3.67}}, "charge_e": 0.68, "volume_Å³": 15.5, "moment_μB": 0.0, "atoms_near": "N -1.44 -1.31 1.57; N -2.00 0.14 -1.86; Si 2.21 -1.36 -1.16; N 2.14 -0.55 1.87; Si 0.95 2.46 -1.27; N -0.31 1.86 2.36; Zr -0.25 -0.27 3.02; Zr -2.38 1.85 -0.73; Zr -2.40 -1.90 -0.52; N -0.67 -2.69 -1.46; Zr 3.10 1.07 0.26; Si 2.33 -2.21 1.33; N -3.18 1.05 1.09"}, "host_atoms_displaced_over_1_Å_at_the_start": {}, "rise_in_the_cell's_pressure_on_insertion_GPa": 1.42, "estimated_change_at_a_relaxed_volume_eV": {"solution_energy": -0.07, "barrier": -0.11}, "at_the_top": {"neighbours": {"N": {"count": 3, "shortest_Å": 2.39, "mean_Å": 2.47}, "Si": {"count": 3, "shortest_Å": 2.82, "mean_Å": 3.02}, "Zr": {"count": 7, "shortest_Å": 2.77, "mean_Å": 3.57}}, "charge_e": 0.7, "volume_Å³": 16.9, "moment_μB": 0.0, "atoms_near": "N -0.73 -2.27 0.24; N 2.16 1.06 0.43; N -2.55 0.24 0.25; Zr -1.62 1.32 1.81; Si 1.18 0.15 -2.55; Si 2.85 0.09 -0.80; N 0.34 1.74 2.69; Si 1.84 1.92 1.91; Zr -2.50 -1.83 1.18; Zr -0.68 -2.82 -1.75; Zr 2.05 2.77 -0.96; N -1.70 -0.46 3.14"}, "moving_most_across_the_top": "the guest", "at_the_end": {"neighbours": {"N": {"count": 5, "shortest_Å": 2.66, "mean_Å": 2.89}, "Si": {"count": 3, "shortest_Å": 2.69, "mean_Å": 2.91}, "Zr": {"count": 10, "shortest_Å": 3.0, "mean_Å": 3.67}}, "charge_e": 0.68, "volume_Å³": 15.8, "moment_μB": 0.0}, "jump_Å": 5.19, "neighbours_left_behind": 15, "other_atoms_that_moved_over_1_Å": ["Si 1.0"], "band": [[0.0, 0.0], [0.0, 0.01], [0.1, 0.09], [0.2, 0.7], [0.9, 0.78], [2.2, 1.3], [3.6, 0.54], [4.6, -0.24], [4.6, 0.03], [4.9, 0.07], [5.2, 0.16]], "band's_warnings": ["neb_end_point"], "other_bands'_tops_eV": ["1.57", "2.34", "2.17 (unfinished)", "2.61 (unfinished)"], "moved_with_spin": false, "rise_in_the_cell's_pressure_from_start_to_top_GPa": 0.84}}, {"cell": 2, "solution_energy_eV": {"r²SCAN": 0.18, "PBEsol": -0.01, "RPBE": 0.7}, "barrier_eV": {"r²SCAN": 3.94, "PBEsol": 3.63, "RPBE": 3.59}, "top_over_the_element_eV": {"r²SCAN": 4.12, "PBEsol": 3.62, "RPBE": 4.28}, "end_over_start_eV": {"r²SCAN": 1.96, "PBEsol": 1.78, "RPBE": 1.62}, "log10_of_the_hop's_rate_per_s": {"100 °C": {"r²SCAN": -40.3, "PBEsol": -36.1, "RPBE": -35.5, "spread": 4.8}, "400 °C": {"r²SCAN": -16.4, "PBEsol": -14.0, "RPBE": -13.7, "spread": 2.7}}, "host_settled_by_eV": {"r²SCAN": 0.15}, "in_r²SCAN": {"start's_distance_from_the_void_Å": 0.9, "at_the_start": {"neighbours": {"N": {"count": 5, "shortest_Å": 2.58, "mean_Å": 2.83}, "Si": {"count": 3, "shortest_Å": 2.97, "mean_Å": 3.13}, "Zr": {"count": 9, "shortest_Å": 3.14, "mean_Å": 3.66}}, "charge_e": 0.73, "volume_Å³": 17.0, "moment_μB": 0.0, "cell's_moment_μB": 0.6, "atoms_near": "N -2.14 -0.62 -1.29; N -1.07 2.18 -0.91; N 2.60 -0.91 -0.10; Si -2.09 1.06 -1.82; N 0.45 -3.03 0.33; N 1.28 2.62 1.09; Si -0.24 3.10 0.37; Zr 2.81 0.98 1.01; Zr 1.83 -1.96 1.75; Zr -1.51 -2.76 -0.66; Si -0.76 -0.93 3.07; N -0.18 -2.14 -2.54; Zr 1.78 -2.49 -1.53; N 2.25 -0.13 2.68; Zr -1.54 1.58 2.83"}, "host_atoms_displaced_over_1_Å_at_the_start": {"Si": 1}, "rise_in_the_cell's_pressure_on_insertion_GPa": 0.6, "estimated_change_at_a_relaxed_volume_eV": {"solution_energy": -0.02, "barrier": -0.15}, "at_the_top": {"neighbours": {"N": {"count": 2, "shortest_Å": 2.43, "mean_Å": 2.45}, "Si": {"count": 5, "shortest_Å": 2.6, "mean_Å": 2.87}, "Zr": {"count": 7, "shortest_Å": 2.46, "mean_Å": 3.68}}, "charge_e": 0.61, "volume_Å³": 15.0, "moment_μB": 0.0, "atoms_near": "N -0.68 -1.25 1.97; Zr 0.80 2.32 -0.12; N 0.63 1.44 1.90; Si -0.75 -2.00 -1.49; Si -1.56 -2.18 0.81; Si 0.19 0.02 2.86; Si 1.75 -1.28 -1.95; Si -1.56 2.17 -1.67; N 2.80 1.59 -0.09; Zr -0.20 -0.03 -3.38"}, "moving_most_across_the_top": "the guest", "at_the_end": {"neighbours": {"N": {"count": 4, "shortest_Å": 2.49, "mean_Å": 2.78}, "Si": {"count": 3, "shortest_Å": 2.78, "mean_Å": 2.85}, "Zr": {"count": 9, "shortest_Å": 2.83, "mean_Å": 3.57}}, "charge_e": 0.65, "volume_Å³": 15.2, "moment_μB": 0.0}, "jump_Å": 5.02, "neighbours_left_behind": 15, "other_atoms_that_moved_over_1_Å": ["Zr 1.1"], "band": [[0.0, 0.0], [0.9, 0.09], [1.4, 0.5], [1.6, 1.07], [2.3, 1.59], [2.9, 2.38], [3.4, 3.22], [3.9, 3.92], [4.3, 2.87], [4.7, 2.19], [5.0, 1.89]], "other_bands'_tops_eV": ["6.18"], "proposed_paths_that_gave_no_band": 1, "moved_with_spin": false, "rise_in_the_cell's_pressure_from_start_to_top_GPa": 1.35}}, {"cell": 3, "doubts": ["Some of these results are doubtful; see the notes after them."], "solution_energy_eV": {"r²SCAN": 0.27, "PBEsol": 0.1, "RPBE": 0.82}, "barrier_eV": {"r²SCAN": 1.67, "PBEsol": 1.71, "RPBE": 1.34}, "top_over_the_element_eV": {"r²SCAN": 1.94, "PBEsol": 1.81, "RPBE": 2.16}, "end_over_start_eV": {"r²SCAN": 1.28, "PBEsol": 0.98, "RPBE": 0.88}, "log10_of_the_hop's_rate_per_s": {"100 °C": {"r²SCAN": -9.7, "PBEsol": -10.2, "RPBE": -5.3, "spread": 4.9}, "400 °C": {"r²SCAN": 0.6, "PBEsol": 0.4, "RPBE": 3.1, "spread": 2.7}}, "host_settled_in_another_run_by_eV": {"r²SCAN": 0.19}, "in_r²SCAN": {"start's_distance_from_the_void_Å": 1.4, "at_the_start": {"neighbours": {"N": {"count": 6, "shortest_Å": 2.55, "mean_Å": 2.86}, "Si": {"count": 3, "shortest_Å": 2.86, "mean_Å": 3.04}, "Zr": {"count": 9, "shortest_Å": 3.14, "mean_Å": 3.66}}, "charge_e": 0.71, "volume_Å³": 16.5, "moment_μB": 0.0, "cell's_moment_μB": 0.5, "atoms_near": "N -1.42 -0.79 -1.97; N 1.92 -0.34 -1.70; Si -0.26 -1.34 2.51; N -1.54 -0.20 2.42; N 1.30 -0.67 2.60; N -0.60 -2.65 1.39; Si 3.08 0.23 -0.40; N -2.49 1.76 0.62; Zr -0.82 1.90 2.36; Si 1.13 2.93 -0.40; Zr 0.38 -1.08 -3.11; Zr -2.56 -2.00 -0.94; Zr -1.63 3.00 -0.88"}, "host_atoms_displaced_over_1_Å_at_the_start": {"Zr": 2}, "rise_in_the_cell's_pressure_on_insertion_GPa": 1.33, "estimated_change_at_a_relaxed_volume_eV": {"solution_energy": -0.05, "barrier": -0.25}, "at_the_top": {"neighbours": {"N": {"count": 5, "shortest_Å": 2.56, "mean_Å": 2.78}, "Si": {"count": 3, "shortest_Å": 2.86, "mean_Å": 3.19}, "Zr": {"count": 9, "shortest_Å": 3.25, "mean_Å": 3.75}}, "charge_e": 0.75, "volume_Å³": 17.6, "moment_μB": 0.0, "cell's_moment_μB": 0.9, "atoms_near": "N -1.25 -0.27 -2.22; N 2.13 -0.04 -1.56; N -1.09 -0.01 2.56; Si 0.25 -1.13 2.61; N 0.01 -2.46 1.51; N -2.14 1.99 0.82; Zr 0.66 -0.86 -3.07; Zr -0.40 2.14 2.49; Si 3.26 0.55 -0.26; N 1.80 -0.46 2.76; Si 1.44 3.08 -0.16"}, "moving_most_across_the_top": "Zr, 3.6 Å from the guest", "at_the_end": {"neighbours": {"N": {"count": 4, "shortest_Å": 2.58, "mean_Å": 2.76}, "Si": {"count": 1, "shortest_Å": 3.46, "mean_Å": 3.46}, "Zr": {"count": 8, "shortest_Å": 3.07, "mean_Å": 3.72}}, "charge_e": 0.79, "volume_Å³": 19.6, "moment_μB": 0.0}, "jump_Å": 2.98, "neighbours_left_behind": 12, "other_atoms_that_moved_over_1_Å": ["Zr 2.4", "N 1.3"], "band": [[0.0, 0.0], [0.3, 0.43], [0.5, 1.7], [0.9, 1.53], [1.3, 1.42], [1.9, 1.43], [3.0, 1.25]], "other_bands'_tops_eV": ["1.70", "4.74 (unfinished)"], "moved_with_spin": false, "rise_in_the_cell's_pressure_from_start_to_top_GPa": 1.7}, "notes_on_the_results": {"doubts": ["The motion across the top is chiefly that of other atoms, so the barrier of the hopping atom's own step may differ."]}}, {"cell": 3, "solution_energy_eV": {"r²SCAN": 0.77, "PBEsol": 0.7, "RPBE": 1.19}, "barrier_eV": {"r²SCAN": 2.2, "PBEsol": 2.23, "RPBE": 1.77}, "top_over_the_element_eV": {"r²SCAN": 2.98, "PBEsol": 2.93, "RPBE": 2.96}, "end_over_start_eV": {"r²SCAN": 2.12, "PBEsol": 2.15, "RPBE": 1.7}, "log10_of_the_hop's_rate_per_s": {"100 °C": {"r²SCAN": -16.9, "PBEsol": -17.2, "RPBE": -11.0, "spread": 6.2}, "400 °C": {"r²SCAN": -3.4, "PBEsol": -3.5, "RPBE": -0.1, "spread": 3.4}}, "host_settled_in_another_run_by_eV": {"r²SCAN": 0.19}, "in_r²SCAN": {"start's_distance_from_the_void_Å": 1.0, "at_the_start": {"neighbours": {"N": {"count": 5, "shortest_Å": 2.64, "mean_Å": 2.95}, "Si": {"count": 1, "shortest_Å": 3.21, "mean_Å": 3.21}, "Zr": {"count": 11, "shortest_Å": 3.06, "mean_Å": 3.53}}, "charge_e": 0.7, "volume_Å³": 17.2, "moment_μB": 0.0, "atoms_near": "N 2.19 -1.30 -0.71; N 2.03 1.99 -0.12; Zr -2.96 -0.73 -0.25; Zr 2.52 0.51 -1.67; N -0.97 2.89 0.42; N 1.77 0.21 2.51; N -2.06 -0.73 -2.19; Si -1.95 -0.99 2.34; Zr -2.09 1.65 1.95; N -0.78 2.22 -2.36; Zr 2.52 -1.53 1.57; Zr 0.61 3.13 -1.14; N -0.69 -3.45 -0.65"}, "host_atoms_displaced_over_1_Å_at_the_start": {"N": 1, "Si": 1, "Zr": 1}, "rise_in_the_cell's_pressure_on_insertion_GPa": 1.27, "estimated_change_at_a_relaxed_volume_eV": {"solution_energy": -0.04, "barrier": -0.38}, "at_the_top": {"neighbours": {"N": {"count": 3, "shortest_Å": 2.54, "mean_Å": 2.8}, "Si": {"count": 3, "shortest_Å": 2.8, "mean_Å": 3.01}, "Zr": {"count": 6, "shortest_Å": 2.75, "mean_Å": 3.38}}, "charge_e": 0.66, "volume_Å³": 16.2, "moment_μB": 0.0, "atoms_near": "N 0.79 2.19 1.00; Zr 0.67 -1.47 -2.22; Si -0.74 -2.53 0.95; N 1.28 0.72 -2.42; Zr 1.73 2.10 -0.79; Si -2.78 0.86 0.73; N -1.52 -1.58 -2.08; Zr -0.89 1.87 2.42; Si -0.66 -1.30 2.90; N 2.72 -0.32 1.87; N 2.88 -1.33 -1.17; Zr -3.04 -1.80 -0.42"}, "moving_most_across_the_top": "the guest", "at_the_end": {"neighbours": {"N": {"count": 4, "shortest_Å": 2.56, "mean_Å": 2.7}, "Si": {"count": 2, "shortest_Å": 2.79, "mean_Å": 2.94}, "Zr": {"count": 8, "shortest_Å": 2.79, "mean_Å": 3.39}}, "charge_e": 0.64, "volume_Å³": 15.3, "moment_μB": 0.0, "cell's_moment_μB": 0.3}, "jump_Å": 3.34, "neighbours_left_behind": 12, "other_atoms_that_moved_over_1_Å": ["Zr 2.0"], "band": [[0.0, 0.0], [0.1, 0.24], [0.2, 0.82], [0.3, 0.68], [0.3, 0.67], [0.6, 0.96], [1.2, 1.52], [2.0, 2.13], [2.6, 2.31], [3.1, 2.22], [3.3, 2.2]], "other_bands'_tops_eV": ["3.16 (unfinished)", "3.39 (unfinished)", "4.28 (unfinished)"], "moved_with_spin": false, "rise_in_the_cell's_pressure_from_start_to_top_GPa": 2.33}}], "run_times": ["a search for paths on the learned potential PET-MAD-S 1.6 (113 atoms): 5,043 s on 16 vCPUs (Intel Xeon).", "r²SCAN relaxations and elastic bands in our DFT code, for a guest in a void, 11 runs (113 atoms): 26 to 69 s each on one H100.", "searches for saddles and their ends with a learned potential, and not DFT, 6 runs (113 atoms): 6 to 58 s each on one shared H100.", "searches for lower electronic states, and single points in r²SCAN, PBEsol and RPBE, in our DFT code, 7 runs (112 to 113 atoms): 48 to 106 s each on one H100.", "r²SCAN relaxation of an element's crystal in our DFT code (1 atoms): 8 s on 8 vCPUs (AMD EPYC).", "PBEsol relaxation of an element's crystal in our DFT code (1 atoms): 7 s on 8 vCPUs (AMD EPYC).", "RPBE relaxation of an element's crystal in our DFT code (1 atoms): 8 s on 8 vCPUs (AMD EPYC).", "searches for lower electronic states, and single points in r²SCAN, PBEsol and RPBE, in our DFT code, 3 runs (112 atoms): 25 to 44 s each on one H200."]}